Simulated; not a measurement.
{"formula": "Ba3InS4Cl", "space_group": "I4/mcm", "property": "relaxed structure and ground state", "method": {"name": "HSEsol", "program": "dft", "in_general": "The crystal is relaxed with density functional theory in a plane-wave PAW code, using HSEsol, a hybrid of PBEsol with a quarter of exact exchange at short range, with spin. DFT starts from a learned potential's guess (PET-MAD or PET-OMat) where that lies near the starting structure, and from the starting structure too where the guess goes far. A few collinear magnetic orders are tried wherever a moment survives, and the relaxation keeps the starting symmetry unless such an order lowers it. All this is at 0 K, for perfectly ordered crystals, without zero-point energy, spin–orbit coupling, a Hubbard U or long-range dispersion forces. Here r²SCAN relaxes each crystal first and searches its magnetic orders. HSEsol then relaxes it again on a coarser k-mesh, and its energy is corrected to the usual mesh by the change that r²SCAN shows between the two. In HSE06, where we tested it, that leaves an error of about 2 meV per atom in an insulator, and up to 20 in a metal. Where both functionals give a crystal no moments and a gap of over 0.15 eV, and r²SCAN shows that the coarser mesh displaces its structure, that is corrected in the same way.", "caveats": ["HSEsol keeps HSE06's screening length, which HSE06's authors chose partly by its agreement with 13 solids' measured band gaps, and this crystal may have been among them."]}, "structure": {"cell": {"a": 8.278, "c": 14.311}, "sites": [["Ba", "4a", 0, 0, 0.25], ["Ba", "8h", 0.1535, 0.6535, 0], ["In", "4b", 0, 0.5, 0.25], ["S", "16l", 0.1593, 0.6593, 0.3578], ["Cl", "4c", 0, 0, 0]], "relaxed_in": "HSEsol", "starting_structure": "a measured one from the Crystallography Open Database", "before_relaxation": {"space_group": "I4/mcm", "cell": {"a": 8.361, "c": 14.381}, "sites": [["Ba", "4a", 0, 0, 0.25], ["Ba", "8h", 0.1543, 0.6543, 0], ["In", "4b", 0, 0.5, 0.25], ["S", "16l", 0.1579, 0.6579, 0.3578], ["Cl", "4c", 0, 0, 0]]}}, "values": {"volume_Å3_per_atom": 27.24, "density_g_per_cm3": 4.68, "formation_energy_eV_per_atom": -2.019, "band_gap_eV": 3.77, "least_direct_gap_eV": 3.93, "magnetic_order": "none"}, "measured": ["Measured at an unlisted temperature: a = 8.361 Å and c = 14.381 Å (Pan et al., Journal of Solid State Chemistry, 2014; COD 1562238). The relaxed volume is 2.5% smaller. In the measured cell, the relaxed fractional coordinates put every atom within 0.02 Å of its measured place."], "notes_on_the_results": {"notes": ["Relaxed Ba₃InS₄Cl: space group I4/mcm, 18 atoms in the primitive cell, 27.24 Å³ per atom, 4.68 g/cm³", "Neighbours: Ba1 has 8 S at 3.47 Å and 2 Cl at 3.58 Å. Ba2 has 6 S (2 at 2.99 and 4 at 3.29 Å) and 2 Cl at 3.14 Å. In has 4 S at 2.42 Å [InS₄ tetrahedron, angles 101 to 114°]. S has 1 In at 2.42 Å and 5 Ba (1 at 2.99, 2 at 3.29 and 2 at 3.47 Å). Cl has 6 Ba (4 at 3.14 and 2 at 3.58 Å). The shortest Ba–Ba distance is 3.59 Å.", "Formation energy: −2.019 eV per atom, from bcc Ba (space group Im-3m), tetragonal In (space group I4/mmm), orthorhombic S₈ (space group Fddd) and Cl₂ molecules.", "Magnetism: no moments.", "r²SCAN had relaxed the crystal to 28.46 Å³ per atom.", "Band gap (HSEsol): 3.77 eV, indirect, from Γ to the zone-boundary point k = (0, 0, 1). The least direct gap is 3.93 eV, at the zone-boundary point k = (0, 0, 1). On this structure r²SCAN's gap is 3.31 eV, and its least direct gap is 3.45 eV. Here k is in the reciprocal axes of the conventional cell."]}, "run_times": {"this_calculation": ["r²SCAN single point, 4 runs (18 atoms): from 6 s (2×2×2 k-mesh) to 11 s (16 k-points, spin-polarised) on 4 vCPUs (AMD EPYC), summing to 36 s.", "r²SCAN relaxation (18 atoms, 16 k-points, 4 steps): 9 s on 4 vCPUs (AMD EPYC).", "HSEsol relaxation (18 atoms, 2×2×2 k-mesh, 5 steps): 2.5 min on 16 vCPUs (AMD EPYC).", "r²SCAN single point with band energies (18 atoms, 3×3×3 k-mesh, bands at 38 k-points): 10 s on 16 vCPUs (AMD EPYC).", "r²SCAN single point with band energies, 2 runs (18 atoms, 3×3×3 k-mesh): 10 s (bands at 6 k-points) and 11 s (bands at 13 k-points) on 4 vCPUs (AMD EPYC).", "HSEsol single point with band energies (18 atoms, 16 k-points, bands at 3 k-points): 60 s on 16 vCPUs (AMD EPYC).", "Together these used 63 vCPU-minutes."]}}